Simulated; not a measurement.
{"formula": "TbIr2B2", "space_group": "Fddd", "property": "plasma frequency and Fermi velocity", "method": {"name": "r²SCAN", "program": "Our DFT code and BoltzTraP2 26.3.1", "known_error": "In our tests on 28 metals, its plasma frequencies missed the measured ones by 13% in the median and were mostly too high, most of all in the magnets Fe and FeSn, at 1.7 and 2.6 times the measured."}, "notes": ["BoltzTraP2 interpolated the bands from 636 irreducible k-points. The sums over the Fermi surface are at 300 K, without spin–orbit coupling. The plasma frequency is Drude's, unscreened. All electrons are taken to have one mean free path λ, which isn't calculated. Correlations that make electrons heavier are left out.", "The remaining notes are on the crystal's structure and ground state.", "Tb is calculated as trivalent, with its 4f electrons held in the core, so their moment and levels are left out. Its PAW file is pslibrary's, regenerated with an added f projector that was set by agreement with VASP.", "The ground state's values with spin–orbit coupling are our DFT code's without it, plus the changes that VASP finds in r²SCAN, since our DFT code can't add it with our PAW files that hold 4f electrons in the core."], "values": {"plasma_frequency_eV": 4.17, "rms_fermi_velocity_1e5_m_per_s": 4.95, "resistivity_times_mean_free_path_1e-16_ohm_m2": 15.2, "lowest_plasma_frequency_eV": 3.5, "highest_plasma_frequency_eV": 5.14, "resistivity_times_mean_free_path_along_best_axis_1e-16_ohm_m2": 10.1, "resistivity_times_mean_free_path_along_worst_axis_1e-16_ohm_m2": 20.5}, "structure": {"origin_choice": 2, "cell": {"a": 5.824, "b": 9.281, "c": 10.784}, "sites": [["Tb", "8a", 0.125, 0.125, 0.125], ["Ir", "16g", 0.125, 0.125, 0.4971], ["B", "16f", 0.125, 0.4444, 0.125]], "relaxed_in": "r²SCAN", "starting_structure": "a calculated one from the Materials Project"}, "ground_state": {"method": "r²SCAN", "program": "our DFT code", "energy_above_hull_meV_per_atom": 0, "magnetic_order_without_4f_moments": "none"}, "notes_on_the_results": {"notes": ["The plasma frequency is 5.14 eV along a, 3.68 along c and 3.50 along b, with a root mean square of 4.17. On their own k-mesh, these sums have 0.40 states per eV and atom at the Fermi level.", "The resistivity times λ is 10.1 × 10⁻¹⁶ Ω m² along a, 20.3 along c and 20.5 along b, with a harmonic mean of 15.2."]}, "run_times": {"this_property": ["Our DFT code, r²SCAN single point with band energies, 5 runs (10 atoms, 7×7×7 k-mesh): from 9 s (bands at 99 k-points) to 18 s (bands at 320 k-points) on 16 vCPUs (AMD EPYC), summing to 69 s.", "BoltzTraP2, band interpolation and Boltzmann transport, 3 runs (10 atoms): from 5 s (4 bands, 99 irreducible k-points) to 9 s (5 bands, 636 irreducible k-points) on 4 vCPUs (AMD EPYC), summing to 20 s.", "Together these used 20 vCPU-minutes."]}}